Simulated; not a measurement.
{"formula": "Sr3GeO5", "space_group": "P-43m", "property": "dielectric response", "method": {"name": "r²SCAN perturbation theory, at 0 K", "program": "dft", "known_error": "In our tests against measurements, in r²SCAN, electronic permittivities of main-group and closed-shell compounds were typically 4% too high (65 crystals), and static ones under 20 were 4% off (85, mostly measured at room temperature)."}, "notes": ["The indices and the reflectance, at normal incidence, hold well below the gap and above the vibrations, and the polarisability is by Clausius and Mossotti's relation.", "Tensors have x along a and y in the plane of a and b, and a Born tensor is that of the atom at its site's listed position, with a row for each direction of the field. An element's sites are numbered in the structure's order.", "The listed frequencies are harmonic, at Γ and transverse, with each degenerate set given once. Stability away from Γ wasn't calculated.", "The static permittivity is for a cell that keeps its shape, so it leaves out any part from a piezoelectric strain.", "The remaining notes are on the crystal's structure and ground state.", "The gap in r²SCAN is typically 20 to 30% too narrow, by our tests."], "caution": "The crystal's structure or ground state is in some doubt; see the notes after the results.", "structure": {"cell": {"a": 5.303}, "sites": [["Sr", "3c", 0, 0.5, 0.5], ["Ge", "1a", 0, 0, 0], ["O", "1b", 0.5, 0.5, 0.5], ["O", "4e", 0.1909, 0.1909, 0.1909]], "relaxed_in": "r²SCAN", "starting_structure": "a calculated one from the Open Quantum Materials Database"}, "values": {"static_permittivity": 10.5, "electronic_permittivity": 3.21, "ionic_permittivity": 7.3, "refractive_index": 1.79, "principal_refractive_indices": [1.792, 1.792, 1.792], "birefringence": 0.0, "reflectance_below_the_gap": 0.081, "electronic_polarisability_Å3_per_formula_unit": 15.1, "static_permittivity_tensor": [[10.5, 0, 0], [0, 10.5, 0], [0, 0, 10.5]], "electronic_permittivity_tensor": [[3.21, 0, 0], [0, 3.21, 0], [0, 0, 3.21]], "born_charges_e": [{"site": "Sr", "mean": 2.37, "tensor": [[2.55, 0, 0], [0, 2.28, 0], [0, 0, 2.28]]}, {"site": "Ge", "mean": 2.98}, {"site": "O1", "mean": -2.33}, {"site": "O2", "mean": -1.94, "tensor": [[-1.94, -0.27, -0.27], [-0.27, -1.94, -0.27], [-0.27, -0.27, -1.94]]}], "infrared_active_frequencies_cm-1": [134, 200, 260, 367, 734], "permittivity_that_each_adds": [2.44, 1.5, 2.17, 0.88, 0.32], "other_optical_frequencies_cm-1": [94, 205, 377, 767], "highest_polar_longitudinal_frequency_cm-1": 779}, "ground_state": {"method": "r²SCAN", "program": "dft", "energy_above_hull_meV_per_atom": 74, "magnetic_order": "none"}, "notes_on_the_results": {"notes": ["Of the 7.30 that the ions add to the mean permittivity, 2.44 comes from the vibration at 134 cm⁻¹ (kinetic energy 79% Sr and 12% Ge), 2.17 from that at 260 cm⁻¹ (89% O) and 1.50 from that at 200 cm⁻¹ (48% Sr, 27% Ge and 25% O). The polar vibrations' mean frequency, weighted by what each adds and taken over inverse squares, is 185 cm⁻¹.", "The lowest optical vibration's kinetic energy is 71% Sr and 29% O, and the highest one's 100% O.", "The remaining notes are on the crystal's structure and ground state.", "Another structure of this formula, one from the Materials Project in space group P4/ncc, lies 68 meV per atom below the crystal."]}, "run_times": {"this_property": ["r²SCAN DFPT Γ-point phonons, permittivity and Born charges with their ground state (9 atoms, 5×5×5 k-mesh, further k-points of its own for the field's response): 10 s on 16 vCPUs (AMD EPYC)."]}}